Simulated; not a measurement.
{"formula": "Ga4Al2O9", "space_group": "P-3c1", "property": "elastic stiffness", "method": {"name": "r²SCAN, from the stresses under strains of about 1% with the atoms relaxed, at 0 K", "program": "dft", "known_error": "In our tests of r²SCAN on semiconductors and insulators without moments, the bulk modulus was typically 6% from the measured one (167 crystals), and the shear modulus 4%, mostly too high (57)."}, "notes": ["The constants are the independent ones, in Voigt's notation, with x along a and y in the plane of a and b.", "The first three moduli are a polycrystal's, as Hill's means of Reuss's and Voigt's bounds, and they give the sound speeds and the Debye temperature. The hydrostatic bulk modulus is a single crystal's, in the limit of zero pressure. The minimum conductivity is Cahill's estimate of what vibrations alone would carry in the same solid fully disordered, at high temperature, and isn't the crystal's.", "An elastically stable crystal can still have unstable vibrations.", "The remaining notes are on the crystal's structure and ground state.", "The gap in r²SCAN is typically 20 to 30% too narrow, by our tests."], "values": {"bulk_modulus_GPa": 242, "shear_modulus_GPa": 119, "young_modulus_GPa": 308, "poisson_ratio": 0.29, "elastically_stable": true, "elastic_constants_GPa": {"C11": 438, "C12": 180, "C13": 133, "C33": 415, "C44": 102, "C14": 21.2}, "density_g_per_cm3": 5.7, "hydrostatic_bulk_modulus_GPa": 241, "bulk_modulus_bounds_GPa": [241, 243], "shear_modulus_bounds_GPa": [116, 123], "universal_anisotropy_index": 0.29, "bulk_over_shear_modulus": 2.03, "young_moduli_along_x_y_z_GPa": [339, 339, 358], "linear_compressibilities_along_x_y_z_per_TPa": [1.27, 1.27, 1.59], "longitudinal_sound_speed_km_per_s": 8.39, "transverse_sound_speed_km_per_s": 4.57, "mean_sound_speed_km_per_s": 5.1, "debye_temperature_K": 723, "minimum_lattice_thermal_conductivity_W_per_m_K": 2.2}, "structure": {"cell": {"a": 4.91, "c": 13.298}, "sites": [["Ga", "4d", "1/3", "2/3", 0.0228], ["Ga", "4d", "1/3", "2/3", 0.3121], ["Al", "4c", 0, 0, 0.1482], ["O", "6f", 0.2948, 0, 0.25], ["O", "12g", 0.0287, 0.3517, 0.9153]], "relaxed_in": "r²SCAN", "starting_structure": "a calculated one from the Alexandria database"}, "ground_state": {"method": "r²SCAN", "program": "dft", "energy_above_hull_meV_per_atom": 20, "magnetic_order": "none"}, "run_times": {"this_property": ["r²SCAN relaxation in a fixed cell for the elastic constants, 2 runs (30 atoms, 72 k-points): 4 s (4 steps) and 4 s (5 steps) on one H100 GPU.", "r²SCAN relaxation in a fixed cell for the elastic constants, 2 runs (30 atoms, 72 k-points, 4 steps): 11 to 25 s each on 16 vCPUs (AMD EPYC).", "Together these used 9.6 vCPU-minutes and 7 s of an H100."]}}